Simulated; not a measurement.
{"formula": "RhSBr", "space_group": "C2/m", "property": "refractive index and optical absorption", "method": {"name": "r²SCAN+rVV10 by independent particles, moved to HSE06's gap, without excitons, local fields, phonons or spin–orbit coupling", "program": "dft"}, "notes": ["The onsets share the error of HSE06's gap. In our tests on 13 compounds of Ru, Rh or Os without moments, to which it gave under 2.3 eV, HSE06's gap was always wider than the measured one, by 0.35 eV on average.", "Coordinates of k are in the reciprocal axes of the conventional cell."], "caution": "Some of these results are doubtful; see the notes after them.", "values": {"refractive_index_at_long_wavelengths": 2.97, "electronic_permittivity": 8.85, "refractive_index_at_589_nm": 3.55, "refractive_index_at_589_nm_by_polarisation": {"nearly perpendicular to the bc plane": 3.13, "at 4° from c": 3.67, "along b": 3.8}, "birefringence_at_long_wavelengths": 0.55, "birefringence_at_589_nm": 0.664, "abbe_number": null, "onset_of_direct_absorption_at_1_per_μm_eV": 2.09, "onset_above_band_gap_eV": 0.26, "onset_of_direct_absorption_at_10_per_μm_eV": 2.54, "direct_absorption_at_589_nm_per_μm": 1.2, "efficiency_of_an_ideal_solar_cell_0.5_μm_thick_by_direct_absorption_percent": 18.8}, "structure": {"cell": {"a": 13.204, "b": 3.447, "c": 6.362, "beta": 118.54}, "sites": [["Rh", "4i", 0.2474, 0, 0.2297], ["S", "4i", 0.3515, 0, 0.0256], ["Br", "4i", 0.1209, 0, 0.4428]], "relaxed_in": "r²SCAN+rVV10", "starting_structure": "a calculated one from the Alexandria database"}, "ground_state": {"method": "r²SCAN+rVV10", "program": "dft", "energy_above_hull_meV_per_atom": 27, "magnetic_order": "none"}, "notes_on_the_results": {"notes": ["The shift to HSE06's gap, of 0.96 eV, is probably set by d or f levels. It would then be false for the other transitions, and this spectrum far from the real one.", "Every transition is moved up by 0.96 eV, which makes the least direct gap 1.87 eV, as in HSE06. The band gap in HSE06 is 1.82 eV, and without phonons nothing is absorbed between the two.", "The transition across r²SCAN+rVV10's least direct gap, at the zone-boundary point k = (1, 0, −0.5), is forbidden or nearly so: its Kane energy 2|p|²/m is under 0.01 eV. The first transition at that point whose mean Kane energy is 1 eV or more lies 0.93 eV higher.", "Some polarisation reaches 1 per μm at 1.99 eV, and at 2.24 eV all of them do, a spread of 0.25 eV. The first polarisation lies along a and the last along b, 90° apart.", "Up to 9 eV, the mean ε₂, smoothed by 0.1 eV, has peaks of 13 at 3.7 eV, 7.0 at 5.5 eV and 5.0 at 8.5 eV.", "Light of 589 nm lies above the direct gap, so the index there is the real part of a complex one, which we haven't tested and which can change fast with the wavelength. The mean index rises by 0.7546 from 656 to 486 nm, for an Abbe number of 3.4, which doesn't count, since the crystal absorbs at or near those wavelengths.", "Sunlight (AM1.5G) offers 19.0 mA/cm² above the band gap of 1.82 eV, of which a film 500 nm thick on a mirror, with no reflection at its front, absorbs 13.5. With only the radiative loss of a perfect absorber with that gap, a film's efficiency would be 18.8%. That is as uncertain as the absorption near the edge.", "The shift exceeds the gap that it corrects, so the strength of the absorption near the edge is uncertain. Local fields would lower the index and the absorption most for light polarised perpendicular to its layers. In our tests on four layered semiconductors, that index less the one within the layers was 0.2 to 0.6 too high, so a large birefringence may be half the real one, and a small one many times too small or of the wrong sign.", "The remaining notes are on the crystal's structure and ground state.", "In our tests on compounds of Rh, Ir, Pd, Pt or Au with oxygen or a halogen, so narrow a gap in r²SCAN+rVV10 was typically 45 to 65% narrower than HSE06's, which may itself be too wide."], "on_the_method": {"known_error": "In our test on pyrite, in which so large a shift was set by d levels, this method put the edge of absorption over 1 eV too high."}}, "run_times": {"this_property": ["HSE06 single point with band energies (6 atoms, 135 k-points, bands at 9 k-points): 19 s on 16 vCPUs (Intel Xeon).", "r²SCAN+rVV10 single point with independent-particle optics (6 atoms, 240 k-points, 60-point k-mesh for the optics, 65 bands, k·p interpolation between the k-points): 46 s on 4 vCPUs (Intel Xeon).", "r²SCAN+rVV10 single point with independent-particle optics (6 atoms, 240 k-points, 1 k-point for the optics, 20 empty bands): 24 s on 4 vCPUs (Intel Xeon).", "Together these used 9.7 vCPU-minutes."]}}